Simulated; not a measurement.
{"formula": "Sc4Ir2Si", "space_group": "R-3m", "property": "relaxed structure and formation energy", "method": {"name": "r²SCAN", "program": "dft", "known_error": "On alloys and other crystals with few anions or none in our tests, it missed measured formation enthalpies by 0.05 eV per atom and volumes by 1.5% on average. Its competing phases and elements may have used any of our builds. Put on one zero, their energies agreed within 0.13 meV per atom in nine of ten, but about one magnetic run in fifty ended in another state."}, "notes": ["A learned potential took the relaxation's first steps, and DFT finished it. No distortion of lower symmetry was looked for, except any that an order of spins or orbitals brings, so the crystal may be unstable against one.", "The values with spin–orbit coupling rest on a further run, with no atom moved. All the others leave it out.", "The hull is built from a list of measured and predicted phases of these elements, in the same method. Most of those were relaxed by a learned potential and then loosely by DFT, which in a few left the potential's cell as it was.", "In our tests the cohesive energies of 22 transition metals missed by 0.4 eV per atom on average, and a compound carries its elements' errors in proportion.", "The states at the Fermi level are averaged over about 0.1 eV.", "A label such as Sc1 counts that element's sites, in the structure's order.", "The formation energy is relative to hcp Sc (ferromagnetic in r²SCAN, unlike the real metal; the moments lower that metal by about 40 meV per Sc atom), fcc Ir and diamond Si.", "Our list of phases has no other structure of this formula, so none was compared."], "values": {"formation_energy_eV_per_atom": -0.864, "energy_above_hull_meV_per_atom": 100, "cohesive_energy_eV_per_atom": 5.87, "band_gap_eV": 0.0, "states_at_fermi_level_per_eV_per_atom": 0.43, "unenhanced_sommerfeld_coefficient_mJ_per_K2_per_mol_of_atoms": 1.01, "density_g_per_cm3": 7.48, "volume_Å3_per_atom": 18.79, "magnetic_order": "none", "formation_energy_with_spin_orbit_eV_per_atom": -0.858, "band_gap_with_spin_orbit_eV": 0.0, "states_at_fermi_level_with_spin_orbit_per_eV_per_atom": 0.38, "dimensions_of_bonding": 3, "is_polar": false, "nearest_neighbours_Å": {"Sc–Ir": 2.71, "Sc–Si": 2.83}, "neighbours": {"Sc1": "4 Ir (1 at 2.75 and 3 at 2.84 Å), 1 Si at 2.87 Å and 6 Sc (3 at 3.10 and 3 at 3.17 Å)", "Sc2": "4 Ir (3 at 2.71 and 1 at 2.86 Å), 3 Si at 2.83 Å and 6 Sc (3 at 3.17 and 3 at 3.39 Å)", "Ir": "8 Sc at 2.71 to 2.86 Å and 3 Si at 3.16 Å", "Si": "8 Sc (6 at 2.83 and 2 at 2.87 Å) and 6 Ir at 3.16 Å"}, "lowest_mixture_of_other_formulas": [{"formula": "ScIr", "space_group": "Pm-3m", "share_of_atoms": 0.517, "formation_energy_eV_per_atom": -1.122, "structure_is_from": "the Materials Project"}, {"formula": "Sc5Si3", "space_group": "P6_3/mcm", "share_of_atoms": 0.381, "formation_energy_eV_per_atom": -0.81, "structure_is_from": "the Materials Project"}, {"formula": "Sc11Ir4", "space_group": "Fm-3m", "share_of_atoms": 0.102, "formation_energy_eV_per_atom": -0.746, "structure_is_from": "the Materials Project"}], "energy_above_that_mixture_meV_per_atom": 100}, "structure": {"cell": {"a": 4.533, "c": 22.174}, "sites": [["Sc", "6c", 0, 0, 0.1293], ["Sc", "6c", 0, 0, 0.3821], ["Ir", "6c", 0, 0, 0.2532], ["Si", "3a", 0, 0, 0]], "relaxed_in": "r²SCAN", "before_relaxation": {"source": "a calculated one from the Alexandria database", "space_group": "R-3m", "cell": {"a": 4.551, "c": 22.251}, "sites": [["Sc", "6c", 0, 0, 0.1292], ["Sc", "6c", 0, 0, 0.3819], ["Ir", "6c", 0, 0, 0.2531], ["Si", "3a", 0, 0, 0]]}}, "notes_on_the_results": {"notes": ["No lower state came from starting with parallel spins."]}, "run_times": {"relaxation_and_ground_state": ["The learned potential PET-MAD, first guess at the structure, which DFT may not use (7 atoms): 14 s on 4 vCPUs (AMD EPYC).", "r²SCAN single point, 5 runs (7 atoms): from 5 s (256 k-points, light settings) to 20 s (864 k-points) on 4 vCPUs, summing to 47 s.", "r²SCAN relaxation (7 atoms, 256 k-points, 6 steps): 8 s on 4 vCPUs (AMD EPYC).", "r²SCAN single point with band energies (7 atoms, 392 k-points, bands at 180 k-points): 14 s on 4 vCPUs (AMD EPYC).", "r²SCAN single point with density of states (7 atoms, 196 k-points, 1,568-point k-mesh for the density of states): 9 s on 4 vCPUs (AMD EPYC).", "r²SCAN+SOC single point with density of states (7 atoms, 196 k-points, 1,568-point k-mesh for the density of states): 14 s on 16 vCPUs (AMD EPYC).", "Together these used 9.9 vCPU-minutes."]}}